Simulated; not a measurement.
{"property": "formation energy and charge levels of a defect in a 2D semiconductor or insulator", "host": "monolayer h-BN (honeycomb)", "formula": "BN", "defect": "an adatom of Zr", "symbol": "Zr_ad", "series": ["Adatoms on monolayer h-BN, with what is put in changing", "Monolayers with Zr as an adatom, with the host changing"], "method": "Plane-wave PAW DFT in our DFT code, on a free-standing monolayer that repeats only in its plane, with no symmetry and no vibrations. r²SCAN+rVV10 made 114 rough relaxations in a cell of 50 sites at one k-point, from different sites, remade bonds, random moves and net spins, and from the lowest neutral shapes among 120 relaxations in the learned potential PET-MAD and in another. r²SCAN+rVV10 relaxed the lowest few at each charge in the main cell of 162 sites at Γ, and HSE06, which has no dispersion here, relaxed the lowest few of those, and each charge's shape at the next. r²SCAN+rVV10 also tried HSE06's lowest. rev-vdW-DF2 relaxed only r²SCAN+rVV10's lowest, or failing that HSE06's. Each of these three functionals has its own lattice, which is held. Forces were brought under 0.025 eV/Å. The charges from −2 to +2 were tried. The screened hybrid is a single point on HSE06's structure. It is r²SCAN with a share of exact exchange that follows the sheet's calculated screening, from 18% at short range to 100% at long range. Spin–orbit coupling is only in the values that name it, which are single points with any moment along the normal. Each listed charge's lowest state in the main cell was tested by our DFT code's search for lower electronic states. A charged cell is corrected to a lone defect by our own form of the dielectric-slab correction (after Komsa and others, Phys. Rev. X 4, 031044), with r²SCAN+rVV10's static polarisabilities and the far atoms' potentials.", "lab_check_and_known_error": "This kind missed its lab check for levels, sites and ionisation energies, and passed it for the type of doping. The levels were measured by tunnelling in Mo and W dichalcogenides on substrates, while these sheets are free, and are themselves uncertain by 0.1 to 0.35 eV. With spin–orbit shifts added, HSE06's one-electron levels missed 21 measured depths by 0.30 eV on average (14% of the gap, against a mark of 10%), mostly by being shallower, and ordered 87% of clearly different pairs rightly. Its charge transition levels missed 12 by 0.29 eV (15%), the screened hybrid's by 0.27 (14%), and both ordered only 55% rightly. HSE06 had the measured type of doping in 24 of 26 cases, and the site, shape or spin in 10 of 14, some of them measured on thicker crystals, and two hosts' ionisation energies missed by 3% on average. Before doubtful measurements were set aside those were 25 of 29, 10 of 15 and, for three hosts, 6%. No formation energy was checked against a measurement. In r²SCAN+rVV10, and mostly in Mo and W dichalcogenides, a cell about twice as large moved formation energies and levels by 0.02 eV on average (under 1% of the mean energy or gap), though a shallow carrier's can move by 0.2. In that functional VASP repeated 49 formation energies to 0.02 eV on average (0.7% of their mean size), and 99 levels to under 0.01 eV (0.3% of the gap). In 59 cases from across this kind, a search with three times the starts found an HSE06 state that was over 0.1 eV lower (4% of a typical gap) at 10 of 195 charges, by up to 0.85 eV, though at none in a Mo or W dichalcogenide.", "definitions": "A defect counts as named while its guests stay near their sites and no other atom leaves its own by most of a bond. Other defects of the same atoms, such as swaps, weren't searched in full. Charge transition levels are thermodynamic, between the lowest shapes and spins found at each charge, and include the weakly screened energy of charging a sheet in vacuum. Of the band gaps, only the screened hybrid's and G₀W₀'s have that energy too, so a level just beyond another method's edge (a negative depth) can be inside a free sheet's gap. The screened hybrid's depths can be a few tenths of an eV too large, as its gap is mostly wider than G₀W₀'s and lacks spin–orbit coupling. A substrate or a dielectric would narrow the gap, and make donors and acceptors shallower. A carrier spreads over the cell if its mean weight on the outer half of the atoms is over 60% of that on all. A charge that is only such a carrier isn't counted, and a method that doesn't hold a charge has no value for its levels. A defect that is positive at mid-gap acts as a donor, and one that is negative as an acceptor, while a neutral one may still be a deep trap. There two charges are given where a level lies within 0.1 eV, and a neutral defect's spread carrier counts as given up. The screening length is 2π times the in-plane polarisability. One-electron levels are Kohn–Sham eigenvalues above that method's valence band, aligned by the far atoms with no charge correction. They're among the ten bands on either side of the last filled one, less those that spread over the cell. Without spin or spin–orbit coupling each holds two electrons. HSE06's solid reservoirs have r²SCAN+rVV10's cells, which are scaled to its own minimum unless they hold layers, chains or molecules. In a limit that is rich in one of the host's elements, the monolayer sets the other's, and no further compound is considered. A method in which the monolayer is unstable against its elements has no such limits. Heights count from the bent sheet, and nearest atoms are in Å from the defect's middle, with z along the normal. Moments are Hirshfeld's. A small v is a vacancy.", "notes": ["The bottom of this sheet's conduction band is a weakly bound state near the vacuum level, so depths from it are less sure.", "Zr_ad(-1) ended with other moments in r²SCAN+rVV10 with spin–orbit coupling than it started with.", "In HSE06 the level to the charge -2 lies well inside the conduction band, and isn't listed.", "In the screened hybrid the charge +2 is stable over less than 0.15 eV, which is within the method's error."], "host_values": {"lattice_constants_Å": {"HSE06": [2.495], "r²SCAN+rVV10": [2.499], "rev-vdW-DF2": [2.509]}, "bonds_in_HSE06_Å": {"B–N": [1.44]}, "band_gap_eV": {"HSE06": 5.67, "screened hybrid": 7.72, "r²SCAN+rVV10": 5.21, "rev-vdW-DF2": 4.36, "r²SCAN+rVV10 with spin–orbit coupling": 5.21, "G₀W₀ from r²SCAN, on HSE06's structure": 7.34}, "valence_band_from_the_vacuum_eV": {"HSE06": -6.57, "screened hybrid": -7.85, "r²SCAN+rVV10": -6.04, "rev-vdW-DF2": -5.97, "r²SCAN+rVV10 with spin–orbit coupling": -6.04}, "static_screening_length_in_r²SCAN+rVV10_Å": 8.6, "formation_energy_eV_per_formula_unit": {"HSE06": -2.67, "r²SCAN+rVV10": -2.69, "rev-vdW-DF2": -2.55}}, "formation_energy_when_neutral_eV": {"from hcp Zr": {"HSE06": 5.01, "r²SCAN+rVV10": 4.93, "rev-vdW-DF2": 5.23}}, "energy_released_as_the_free_neutral_atom_joins_the_sheet_eV": {"HSE06": 0.69, "r²SCAN+rVV10": 1.02, "rev-vdW-DF2": 1.12}, "charges_stable_within_the_gap": {"HSE06": [1, 0, -1], "screened hybrid": [2, 1, 0, -1]}, "states": [{"charge": 2, "method": "HSE06", "net_spin_μB": 2, "structure": "One Zr lies 1.99 Å from the sheet's middle plane, in a hollow, with 3 N at 2.35 (×2) and 2.39 Å and 3 B at 2.54 Å. The sheet bends by 0.2 Å across the cell.", "largest_moments_μB": ["Zr 1.73"], "Bader_charges_e": ["Zr +1.54"], "charge_correction_eV": 3.9, "nearest_atoms": ["Zr 0.00 0.00 2.18", "N -1.23 0.69 0.30", "N 1.24 0.69 0.30", "N 0.00 -1.45 0.28", "B -1.29 -0.77 0.13", "B 1.29 -0.77 0.13", "B 0.00 1.46 0.09"]}, {"charge": 1, "method": "HSE06", "net_spin_μB": 3, "structure": "One Zr lies 2.07 Å from the sheet's middle plane, in a hollow, with 3 N at 2.46 Å and 3 B at 2.56 Å. The sheet bends by 0.1 Å across the cell.", "largest_moments_μB": ["Zr 2.43", "B 0.08", "B 0.08", "B 0.08"], "Bader_charges_e": ["Zr +0.99"], "charge_correction_eV": 1.0, "nearest_atoms": ["Zr 0.00 0.00 2.20", "N 1.24 0.72 0.20", "N -1.24 0.72 0.20", "N 0.00 -1.43 0.19", "B 1.27 -0.73 0.10", "B 0.00 1.48 0.11", "B -1.28 -0.73 0.11"]}, {"charge": 0, "method": "HSE06", "net_spin_μB": 4, "structure": "One Zr lies 2.14 Å from the sheet's middle plane, in a hollow, with 3 N at 2.55 Å and 3 B at 2.59 Å.", "largest_moments_μB": ["Zr 3.12", "B 0.12", "B 0.12", "B 0.12", "N 0.06", "N 0.06", "N 0.06"], "Bader_charges_e": ["Zr +0.39"], "nearest_atoms": ["Zr 0.00 0.00 2.24", "N 1.25 0.72 0.13", "N 0.00 -1.44 0.13", "N -1.25 0.72 0.13", "B 1.27 -0.73 0.11", "B 0.00 1.47 0.11", "B -1.27 -0.73 0.11"], "next_states_found": [{"higher_by_eV": {"HSE06": 0.24}, "net_spin_μB": 2, "structure": "One Zr lies 2.11 Å from the sheet's middle plane, in a hollow, with 3 N at 2.53 Å and 3 B at 2.58 Å."}]}, {"charge": -1, "method": "HSE06", "net_spin_μB": 1, "structure": "One Zr lies 2.06 Å from the sheet's middle plane, in a hollow, with 3 B at 2.29 and 2.55 (×2) Å and 3 N at 2.50 (×2) and 2.55 Å. The sheet bends by 0.4 Å across the cell.", "largest_moments_μB": ["Zr 0.59", "B 0.10", "B 0.10"], "Bader_charges_e": ["Zr +0.15"], "charge_correction_eV": 1.06, "nearest_atoms": ["Zr 0.00 0.00 2.34", "B 1.27 -0.74 0.59", "N 1.23 0.73 0.30", "N -0.02 -1.44 0.30", "N -1.26 0.72 0.24", "B 0.00 1.46 0.25", "B -1.27 -0.74 0.25"], "next_states_found": [{"higher_by_eV": {"HSE06": 0.07}, "net_spin_μB": 3, "structure": "One Zr lies 2.44 Å from the sheet's middle plane, in line with a site of N along the normal, with 1 N at 2.43 Å and 3 B at 2.75 (×2) and 2.78 Å. The sheet bends by 0.3 Å across the cell."}, {"higher_by_eV": {"HSE06": 0.08}, "net_spin_μB": 1, "structure": "One Zr lies 2.37 Å from the sheet's middle plane, in line with a site of N along the normal, with 3 B at 2.37, 2.85 and 2.88 Å and 1 N at 2.39 Å. The sheet bends by 0.4 Å across the cell."}]}], "lowest_neutral_shapes_of_the_search": [{"method": "r²SCAN+rVV10, roughly, in the small cell", "above_the_lowest_eV": 0.0, "net_spin_μB": 4, "structure": "One Zr lies 2.16 Å from the sheet's middle plane, in a hollow, with 3 N at 2.58 (×2) and 2.59 Å and 3 B at 2.60 Å."}, {"method": "r²SCAN+rVV10, roughly, in the small cell", "above_the_lowest_eV": 0.62, "net_spin_μB": 2, "structure": "One Zr lies 2.04 Å from the sheet's middle plane, in line with a site of B along the normal, with 1 B at 2.31 Å and 3 N at 2.48 Å. The sheet bends by 0.2 Å across the cell."}, {"method": "r²SCAN+rVV10, roughly, in the small cell", "above_the_lowest_eV": 1.16, "net_spin_μB": 0, "structure": "One Zr lies 2.04 Å from the sheet's middle plane, in a hollow, with 3 B at 2.33, 2.59 and 2.61 Å and 3 N at 2.43, 2.45 and 2.52 Å. The sheet bends by 0.2 Å across the cell."}], "run_times": ["r²SCAN+rVV10 single point in our DFT code (50 atoms): 9 s on 4 vCPUs (AMD EPYC).", "r²SCAN+rVV10 rough relaxations of the search, up to eight in turn, in our DFT code, 22 runs (51 atoms): 113 to 6,820 s each on 4 vCPUs (AMD EPYC, AMD EPYC 9755, Intel Xeon).", "relaxations with a learned potential, and not DFT (51 atoms): 6 s on one shared H100.", "relaxations with the learned potential PET-MAD, and not DFT (51 atoms): 154 s on 16 vCPUs (AMD EPYC).", "r²SCAN+rVV10 single point in our DFT code, 7 runs (162 to 163 atoms): 28 to 393 s each on 16 vCPUs (AMD EPYC, AMD EPYC 9755, Intel Xeon).", "r²SCAN+rVV10 relaxation in our DFT code, 15 runs (163 atoms): 126 to 5,849 s each on 16 vCPUs (AMD EPYC, Intel Xeon).", "HSE06 single point in our DFT code (162 atoms): 16 s on one H200.", "HSE06 relaxation in our DFT code, 14 runs (163 atoms): 18 to 106 s each on one H100.", "HSE06 search for a lower electronic state in our DFT code, 6 runs (163 atoms): 42 to 329 s each on one H100.", "r²SCAN+rVV10 search for a lower electronic state in our DFT code, 6 runs (163 atoms): 130 to 6,917 s each on 16 vCPUs (AMD EPYC, AMD EPYC 9755, Intel Xeon).", "screened hybrid single point in our DFT code (162 atoms): 33 s on one H200.", "screened hybrid single point with a search for a lower electronic state in our DFT code, 5 runs (163 atoms): 69 to 180 s each on one H100.", "rev-vdW-DF2 single point in our DFT code (162 atoms): 27 s on 16 vCPUs (AMD EPYC).", "rev-vdW-DF2 relaxation with a search for a lower electronic state in our DFT code, 5 runs (163 atoms): 302 to 674 s each on 16 vCPUs (AMD EPYC, AMD EPYC 9755, Intel Xeon).", "r²SCAN+rVV10 spin–orbit single point in our DFT code (162 atoms): 14 s on one H200.", "r²SCAN+rVV10 spin–orbit single point with a search for a lower electronic state in our DFT code, 5 runs (163 atoms): 27 to 70 s each on one H100."]}